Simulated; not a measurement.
{"formula": "Ca3PbH2", "space_group": "Cmcm", "property": "elastic stiffness", "method": {"name": "r²SCAN, from the stresses under strains of about 1% with the atoms relaxed, at 0 K", "program": "dft", "known_error": "In our tests of r²SCAN on semiconductors and insulators without moments, the bulk modulus was typically 6% from the measured one (167 crystals), and the shear modulus 4%, mostly too high (57). The strained cells have tetrahedra with Blöchl's correction."}, "notes": ["The constants are the independent ones, in Voigt's notation, with x along a and y in the plane of a and b.", "The first three moduli are a polycrystal's, as Hill's means of Reuss's and Voigt's bounds, and they give the sound speeds and the Debye temperature. The hydrostatic bulk modulus is a single crystal's, in the limit of zero pressure. The minimum conductivity is Cahill's estimate of what vibrations alone would carry in the same solid fully disordered, at high temperature, and isn't the crystal's.", "An elastically stable crystal can still have unstable vibrations.", "The values leave out spin–orbit coupling.", "The remaining notes are on the crystal's structure and ground state.", "The ground state's two gaps alone don't show whether spin–orbit coupling has inverted the bands.", "Without spin–orbit coupling, the gap in r²SCAN of a compound of Pb, Bi or Po can be far wider than the real one, as it is in PbTe and Bi₂Te₃.", "With spin–orbit coupling a gap in r²SCAN is usually too narrow, unless the bands are inverted, so it needn't be nearer the real one than the gap without."], "structure": {"cell": {"a": 8.887, "b": 11.415, "c": 5.265}, "sites": [["Ca", "4c", 0, 0.1084, 0.25], ["Ca", "8g", 0.2033, 0.3893, 0.25], ["Pb", "4c", 0, 0.6929, 0.25], ["H", "8e", 0.1515, 0, 0]], "relaxed_in": "r²SCAN", "starting_structure": "a measured one from the Crystallography Open Database"}, "values": {"bulk_modulus_GPa": 36.8, "shear_modulus_GPa": 26.6, "young_modulus_GPa": 64.3, "poisson_ratio": 0.21, "elastically_stable": true, "elastic_constants_GPa": {"C11": 58.8, "C12": 19.5, "C13": 25.5, "C22": 58.5, "C23": 23.8, "C33": 81.6, "C44": 31.2, "C55": 38.8, "C66": 23.8}, "density_g_per_cm3": 4.1, "hydrostatic_bulk_modulus_GPa": 36.2, "bulk_modulus_bounds_GPa": [36.2, 37.4], "shear_modulus_bounds_GPa": [25.7, 27.4], "universal_anisotropy_index": 0.36, "bulk_over_shear_modulus": 1.38, "young_moduli_along_x_y_z_GPa": [48.0, 48.7, 66.0], "linear_compressibilities_along_x_y_z_per_TPa": [10.9, 11.2, 5.59], "longitudinal_sound_speed_km_per_s": 4.2, "transverse_sound_speed_km_per_s": 2.55, "mean_sound_speed_km_per_s": 2.82, "debye_temperature_K": 298, "minimum_lattice_thermal_conductivity_W_per_m_K": 0.65}, "ground_state": {"method": "r²SCAN", "program": "dft", "energy_above_hull_meV_per_atom": 0, "magnetic_order": "none"}, "run_times": {"this_property": ["r²SCAN relaxation in a fixed cell for the elastic constants, 6 runs (12 atoms, 1,300 k-points): from 33 s (3 steps) to 42 s (4 steps) on 16 vCPUs (AMD EPYC), summing to 3.8 min."]}}